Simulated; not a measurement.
{"material": "amorphous La₈₈Si₁₂ oxide", "nominal_atomic_percent": {"La": 34.38, "O": 60.94, "Si": 4.69}, "how_its_cells_were_made": "The learned potential PET-MAD-S 1.6 cooled 6 melts of about 99 atoms (starting temperature 3400 to 4100 K) at 75 to 91 K/ps, with its pressure corrected to DFT's, to 45% of their starting temperature, and then to 300 K in a few ps. VASP, in r²SCAN+rVV10 without spin, then relaxed each glass's atoms and volume at 0 K. Springs kept the hot anions from pairing. So fast a quench leaves more disorder than a real glass has, and the composition may really crystallise or unmix.", "cell": "Number 6 of 6. One cell's values scatter about the glass's.", "atoms_in_the_cell": {"La": 34, "O": 61, "Si": 5}, "structure": {"method": "A learned potential's quench, last relaxed in r²SCAN+rVV10 by our DFT code.", "cubic_cell_side_angstrom": 11.877, "positions_angstrom": {"La": [[2.38, 1.75, 0.63], [5.2, 10.98, 6.15], [7.81, 1.65, 0.15], [8.9, 0.03, 3.57], [0.29, 8.81, 3.32], [10.13, 3.27, 3.51], [10.91, 2.36, 6.92], [1.42, 1.12, 4.52], [2.14, 0.62, 8.11], [3.99, 3.15, 5.82], [2.14, 7.21, 11.83], [7.91, 11.59, 8.8], [4.54, 11.12, 10.74], [5.36, 5.95, 7.9], [11.16, 1.29, 10.41], [8.56, 4.14, 9.14], [2.86, 4.56, 2.67], [2.09, 3.99, 9.72], [11.19, 10.08, 7.47], [11.49, 6.74, 8.99], [5.45, 1.21, 2.8], [8.59, 6.34, 5.93], [4.32, 7.29, 4.59], [10.87, 4.55, 0.08], [2.61, 8.51, 8.25], [5.36, 4.69, 11.83], [6.81, 4.76, 3.24], [5.25, 2.35, 9.12], [0.87, 5.49, 6.09], [7.4, 2.21, 5.99], [11.46, 9.84, 11.21], [7.04, 9.18, 2.39], [8.22, 7.72, 10.18], [3.28, 9.94, 2.23]], "O": [[10.15, 8.85, 9.46], [3.96, 11.86, 1.1], [2.99, 2.24, 3.03], [3.1, 4.14, 0.39], [7.19, 11.4, 1.9], [3.98, 7.6, 10.07], [0.6, 2.87, 11.51], [1.71, 5.77, 8.19], [4.17, 7.69, 6.83], [0.68, 5.71, 10.88], [0.32, 11.15, 9.36], [9.44, 8.52, 6.36], [9.28, 11.78, 10.68], [1.24, 9.02, 1.11], [6.34, 0.52, 10.42], [5.96, 3.71, 7.28], [3.65, 10.66, 8.41], [6.86, 3.4, 10.52], [7.6, 6.28, 8.3], [10.68, 10.55, 2.19], [9.68, 5.86, 10.31], [6.62, 0.39, 4.71], [9.57, 1.69, 5.09], [3.18, 2.73, 7.87], [11.43, 6.36, 4.24], [1.24, 11.19, 2.92], [5.98, 2.92, 1.39], [6.29, 6.19, 5.36], [4.51, 8.84, 0.42], [5.75, 3.03, 4.33], [8.64, 7.87, 0.74], [3.0, 5.18, 5.03], [1.44, 6.59, 2.37], [0.54, 8.18, 7.11], [3.27, 1.28, 10.36], [0.47, 3.22, 5.23], [3.42, 0.73, 5.72], [10.77, 6.82, 1.8], [8.5, 4.28, 4.85], [6.17, 9.24, 10.26], [11.38, 1.2, 2.78], [6.14, 0.72, 7.52], [8.33, 7.08, 3.23], [4.79, 5.82, 2.5], [0.4, 0.24, 6.47], [8.54, 2.06, 2.41], [1.09, 8.36, 10.19], [8.1, 9.78, 4.45], [8.87, 1.95, 8.14], [8.81, 5.15, 1.56], [0.49, 2.35, 8.7], [9.58, 2.93, 10.99], [6.19, 6.88, 11.35], [4.42, 4.59, 9.68], [10.53, 5.01, 7.33], [9.21, 11.1, 6.55], [2.31, 8.75, 4.05], [7.08, 9.74, 7.01], [5.11, 9.41, 3.63], [0.07, 4.42, 2.35], [0.38, 0.07, 0.48]], "Si": [[9.07, 6.74, 1.83], [8.4, 9.75, 6.06], [11.87, 5.98, 2.74], [5.22, 8.12, 10.99], [11.82, 11.71, 2.03]]}}, "density": {"method": "The volume that VASP's r²SCAN+rVV10 gave after the learned potential's quench.", "known_error": "It was 4% from the measured density (root mean square) in 45 oxide glasses and dense films.", "g_per_cm3": 5.79}, "thermal_conductivity": {"method": "Calculated by the harmonic theory of Allen and Feldman, in r²SCAN+rVV10 without spin, by our plane-wave PAW DFT code. That relaxed the cell's atoms again at its volume, to 0.003 eV/Å, and found its force constants by perturbation theory, at 500 eV and Γ. They were interpolated to 4×4×4 wavevectors, with the long-ranged forces of the Born charges. A mode's diffusivity sums its couplings to the others by the heat flux, and we gave that sum's delta function a Gaussian's standard deviation of 0.83 meV, which is four spacings of the lower half of the modes. The modes have Bose–Einstein statistics, and the structure is frozen at every temperature. Anharmonicity, the long free paths of sound waves, any electrons' heat and a film's interfaces are left out.", "known_error": "It usually reads low, and it failed its check on films. For about 55 bulk oxide glasses at room temperature, it gave a median 0.8 of the measured value, and 0.65 to 1.1 for eight in ten. About a quarter of those were measured as diffusivities, which we multiplied by our own heat capacities. For 19 oxide and nitride films the median was 0.8 too, but that range was 0.5 to 1.6, and it predicted the changes between one laboratory's films no better than assuming none. In–Zn and In–Ga–Zn oxides read 0.45 to 0.75, and no oxide of Hf or Zr could be checked. Other temperatures are nearly unchecked, and the cold values can be much lower still, as Si₃N₄'s was at 100 K.", "at_300_k_w_per_m_k": 0.658, "along_x_y_and_z_at_300_k_w_per_m_k": [0.676, 0.625, 0.674], "by_temperature_w_per_m_k": {"100 K": 0.397, "150 K": 0.51, "200 K": 0.582, "250 K": 0.628, "300 K": 0.658, "400 K": 0.694, "500 K": 0.713, "600 K": 0.724}}, "dielectric_response": {"method": "Perturbation theory in r²SCAN+rVV10 by our DFT code, on a shifted 2×2×2 mesh, with the ions' part from the harmonic modes at Γ. One soft mode can dominate that part in a cell.", "known_error": "These weren't themselves checked against measurements. In 356 oxide cells both constants were a median 2% above those of a method in VASP, whose static constant erred by about 25% against measured oxides. That one was 1.6 to 1.8 times too high for five of nine films with much La or Zr, and only 0.4 to 0.6 of the four highest measured constants, those of Nb₂O₅, SrTa₂O₆, LaLuO₃ and a bismuth borate.", "electronic_dielectric_constant": 3.97, "static_dielectric_constant": 26.8, "mean_born_charges_e": {"La": 3.99, "O": -2.47, "Si": 3.03}}, "run_times": ["r²SCAN+rVV10 relaxation, perturbation theory with a field and Allen–Feldman sums in our DFT code (100 atoms): 708 s on 16 vCPUs (AMD EPYC)."]}